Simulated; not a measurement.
{"formula": "Ba2PtInO6", "space_group": "R-3m", "property": "magnetocrystalline anisotropy and orbital moments", "method": {"name": "r²SCAN with spin–orbit coupling, by second variation with a local stand-in for r²SCAN's exchange–correlation kernel in the spins' response", "program": "dft", "known_error": "On 20 ferromagnetic metals in our tests, given their measured structures and orders, it had the measured easy direction for 15 and the anisotropy constant within a factor of two for 10, but another order can reverse its sign."}, "notes": ["These values belong to the calculated collinear order, which may well not be the real one, and another order would have others.", "The finest k-mesh has 1,568 points, with 164 empty bands and a smearing of 0.1 eV.", "An element's sites are numbered as they come in the structure.", "The remaining notes are on the crystal's structure and ground state.", "Without a U, r²SCAN can turn an insulating oxide or halide with moments into a metal.", "The magnetic orders were compared without spin–orbit coupling, which is strong on Pt, and can change which is lowest.", "r²SCAN can give a metal moments that are too large, or that the real one lacks, and can choose the wrong order."], "caution": "The crystal's structure or ground state is in some doubt; see the notes after the results.", "values": {"anisotropy_constant_MJ_per_m3": null}, "structure": {"cell": {"a": 5.875, "c": 29.692}, "sites": [["Ba", "6c", 0, 0, 0.1313], ["Ba", "6c", 0, 0, 0.2854], ["Pt", "3a", 0, 0, 0], ["Pt", "3b", 0, 0, 0.5], ["In", "6c", 0, 0, 0.4074], ["O", "18h", 0.156, 0.844, 0.4587], ["O", "18h", 0.1573, 0.8427, 0.0384]], "relaxed_in": "r²SCAN", "starting_structure": "a calculated one from the Alexandria database"}, "ground_state": {"method": "r²SCAN", "program": "dft", "energy_above_hull_meV_per_atom": 35, "magnetic_order": "ferromagnetic"}, "notes_on_the_results": {"notes": ["None of the figures below is given as a value, since it is an oxide or a halide that comes out as a metal, which is often false and then spoils the anisotropy.", "Spin–orbit coupling is added to the collinear state by second variation. In r²SCAN the spin moments within atomic spheres are Pt1 0.39, Pt2 0.27, O1 0.07, O2 0.10 μB. The net spin moment gives μ₀M = 0.08 T.", "The easy axis comes out as c. Spins at right angles to it, along a, cost 17.23 meV per magnetic atom more, so K = 18.66 MJ/m³, to within about 2.30 from the k-points and their smearing.", "Orbital moments within atomic spheres, in second variation, with the spins along c and then along a, and positive where parallel to the atom's spin: Pt1 0.189 and 0.236; Pt2 0.294 and 0.044; O1 0.022 and 0.006; O2 0.020 and 0.021 μB.", "The remaining notes are on the crystal's structure and ground state.", "The Pt ions lie on a symmetry axis and, by a rough count from the net moment, may have their d level partly filled. Uniform strains that split it led to no clearly lower state, but no run started from a Jahn–Teller distortion that alternates from ion to ion. So r²SCAN could have missed a gap that needs such a distortion, or an order of the orbitals or charges.", "Spin–orbit coupling takes the ground state's density of states at the Fermi level from 0.48 to 0.33 per eV per atom.", "Spin–orbit coupling takes the ground state's largest spin moment from 0.39 to 0.26 μB."]}, "run_times": {"this_property": ["r²SCAN single point with force-theorem magnetic anisotropy, 2 runs (20 atoms, 196 k-points, spin-polarised): 81 s and 2.8 min (1,568-point k-mesh for the non-self-consistent bands) on 16 vCPUs (AMD EPYC).", "pymatgen, Ewald sums of magnetic dipoles: 1 s on 4 vCPUs (AMD EPYC).", "Together these used 66 vCPU-minutes."]}}